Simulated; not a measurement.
{"formula": "SnO2", "space_group": "P4_2/mnm", "property": "relaxed structure and ground state", "method": {"name": "revPBE+D3", "program": "dft", "in_general": "The crystal is relaxed with density functional theory in a plane-wave PAW code, using revPBE+D3, with spin. That is revPBE, a GGA functional, with the D3(BJ) correction for dispersion forces. DFT starts from a learned potential's guess (PET-MAD or PET-OMat) where that lies near the starting structure, and from the starting structure too where the guess goes far. A few collinear magnetic orders are tried wherever a moment survives, and the relaxation keeps the starting symmetry unless such an order lowers it. All this is at 0 K, for perfectly ordered crystals, without zero-point energy, spin–orbit coupling or a Hubbard U."}, "structure": {"cell": {"a": 4.793, "c": 3.231}, "sites": [["Sn", "2a", 0, 0, 0], ["O", "4f", 0.306, 0.306, 0]], "relaxed_in": "revPBE+D3", "starting_structure": "a measured one from the Crystallography Open Database", "before_relaxation": {"space_group": "P4_2/mnm", "cell": {"a": 4.737, "c": 3.186}, "sites": [["Sn", "2a", 0, 0, 0], ["O", "4f", 0.3056, 0.3056, 0]]}}, "values": {"volume_Å3_per_atom": 12.37, "density_g_per_cm3": 6.74, "formation_energy_eV_per_atom": -1.638, "band_gap_eV": 0.89, "least_direct_gap_eV": 0.89, "magnetic_order": "none"}, "measured": ["Measured at an unlisted temperature: a = 4.737 Å and c = 3.186 Å (Bolzan et al., Acta Crystallographica B, 1997; COD 2101853). The relaxed volume is 3.8% larger. In the measured cell, the relaxed fractional coordinates put every atom within 0.01 Å of its measured place."], "notes_on_the_results": {"notes": ["Relaxed SnO₂: space group P4_2/mnm, 6 atoms in the primitive cell, 12.37 Å³ per atom, 6.74 g/cm³", "Neighbours: Sn has 6 O (2 at 2.07 and 4 at 2.08 Å) [SnO₆ octahedron, angles 78 to 102°]. O has 3 Sn (1 at 2.07 and 2 at 2.08 Å). The shortest Sn–Sn distance is 3.23 Å.", "Formation energy: −1.638 eV per atom, from white Sn (space group I4_1/amd; revPBE+D3 puts this form 96 meV per atom lower than grey Sn) and O₂ molecules.", "Magnetism: no moments survive from a start with parallel spins.", "Band gap (revPBE+D3): 0.89 eV, direct, at Γ."]}, "run_times": {"this_calculation": ["revPBE+D3 single point, 2 runs (6 atoms): 3 s (175 k-points, spin-polarised) and 3 s (504 k-points) on 4 vCPUs (Intel Xeon).", "revPBE+D3 relaxation, 2 runs (6 atoms): 2 s (216 k-points, 2 steps) and 5 s (175 k-points, 5 steps) on 4 vCPUs (Intel Xeon).", "revPBE+D3 single point with band energies, 2 runs (6 atoms, 300 k-points): 3 s (bands at 3 k-points) and 4 s (bands at 163 k-points) on 4 vCPUs (Intel Xeon).", "s-dftd3, D3 dispersion energies at several volumes (6 atoms): 1 s on 4 vCPUs (AMD EPYC).", "Together these used 84 vCPU-seconds."]}}